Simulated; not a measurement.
{"formula": "Rb2Ga2O(OH)6", "space_group": "Aea2", "property": "electric field gradients and quadrupole couplings", "method": {"name": "r²SCAN", "program": "dft", "known_error": "In our tests on 74 crystals, 83 quadrupole couplings of various elements lay typically 10% from the measured ones, and within 25% four times in five, though small ones can be far off."}, "notes": ["The gradients are for atoms at rest. Vzz is the tensor's principal value of largest size. A coupling is the size of eQVzz/h, for the isotope's tabulated quadrupole moment Q (Stone, IAEA, INDC(NDS)-0833, 2021). A site's number counts its element's sites in the structure's order.", "Our tests had no ²H. Where water or a CH₃, NH₃ or NH₄ group turns, a measured coupling is an average, and can be far smaller.", "The remaining notes are on the crystal's structure and ground state.", "The gap in r²SCAN is typically 20 to 30% too narrow, by our tests."], "caution": "Some of these results are doubtful; see the notes after them.", "values": {"sites": {"Rb": {"Vzz_1e21_V_per_m2": 4.61, "asymmetry": 0.84, "isotope": "87Rb", "quadrupole_coupling_size_MHz": 14.9, "highest_NQR_line_MHz": 8.27}, "Ga": {"Vzz_1e21_V_per_m2": -3.06, "asymmetry": 0.62, "Vzz_axis": "towards a neighbouring O", "isotope": "69Ga", "quadrupole_coupling_size_MHz": 12.7, "highest_NQR_line_MHz": 6.73}, "O1": {"Vzz_1e21_V_per_m2": 8.34, "asymmetry": 0.53, "isotope": "17O", "quadrupole_coupling_size_MHz": 5.16, "highest_NQR_line_MHz": 1.48}, "O2": {"Vzz_1e21_V_per_m2": 12.3, "asymmetry": 0.66, "isotope": "17O", "quadrupole_coupling_size_MHz": 7.6, "highest_NQR_line_MHz": 2.12}, "O3": {"Vzz_1e21_V_per_m2": 9.94, "asymmetry": 0.69, "isotope": "17O", "quadrupole_coupling_size_MHz": 6.15, "highest_NQR_line_MHz": 1.71}, "O4": {"Vzz_1e21_V_per_m2": 10.7, "asymmetry": 0.81, "isotope": "17O", "quadrupole_coupling_size_MHz": 6.63, "highest_NQR_line_MHz": 1.81}, "H1": {"Vzz_1e21_V_per_m2": 4.14, "asymmetry": 0.05, "isotope": "2H", "quadrupole_coupling_size_MHz": 0.286, "highest_NQR_line_MHz": 0.218}, "H2": {"Vzz_1e21_V_per_m2": 3.44, "asymmetry": 0.08, "isotope": "2H", "quadrupole_coupling_size_MHz": 0.238, "highest_NQR_line_MHz": 0.183}, "H3": {"Vzz_1e21_V_per_m2": 3.55, "asymmetry": 0.06, "isotope": "2H", "quadrupole_coupling_size_MHz": 0.245, "highest_NQR_line_MHz": 0.188}}}, "structure": {"cell": {"a": 10.391, "b": 7.803, "c": 10.378}, "sites": [["Rb", "8b", 0.2012, 0.027, 0], ["Ga", "8b", 0.0031, 0.2092, 0.264], ["O", "4a", 0, 0, 0.1901], ["O", "8b", 0.0597, 0.2196, 0.4327], ["O", "8b", 0.1227, 0.3337, 0.1682], ["O", "8b", 0.1508, 0.1721, 0.7535], ["H", "8b", -0.0007, 0.1778, 0.4965], ["H", "8b", 0.1266, 0.453, 0.1976], ["H", "8b", 0.2245, 0.2402, 0.725]], "relaxed_in": "r²SCAN", "starting_structure": "a guess, made by putting other elements into another crystal's structure, and relaxing or resizing it with learned potentials"}, "ground_state": {"method": "r²SCAN", "program": "dft", "energy_above_hull_meV_per_atom": 0, "magnetic_order": "none"}, "notes_on_the_results": {"notes": ["By Löwdin's projections, Ga's p orbital along the axis of Vzz holds 0.43 electrons, and the two across it 0.42 each on average. These counts move charge from anions to cations, so they compare only between sites with like neighbours, and to about 0.03 electron. In our tests an imbalance of under 0.2 electron followed the gradient poorly.", "Where the asymmetry is near 1, Vzz's sign and axis say little."]}, "run_times": {"this_property": ["r²SCAN single point with electric field gradients (34 atoms, 96 k-points): 17 s on 16 vCPUs (Intel Xeon).", "r²SCAN single point (34 atoms, 96 k-points): 26 s on 16 vCPUs (Intel Xeon).", "Together these used 11 vCPU-minutes."]}}